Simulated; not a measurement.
{"formula": "Sr2SnS4", "space_group": "Ama2", "property": "point defect", "of": {"defect": "Sn on S's site", "site": ["S", "8c", 0.0546, 0.2742, 0.1646]}, "method": {"name": "HSE06 supercell at one k-point, with the atoms held where r²SCAN+rVV10 left them after a search in PBEsol, and corrected for its size", "program": "VASP 6.6.1, with our DFT code for the band gap and the permittivities, and pydefect 0.10.1 for the correction"}, "notes": ["Charges from +4 to −2 were calculated, in a supercell of 56 atoms whose images lie 12.3 Å apart. There, at one mean-value k-point, away from Γ, VASP relaxed 27 defect structures with PBEsol, and then, with r²SCAN+rVV10, the best at each charge that the defect held. A relaxation stops, often at its first step in the second functional, once it is predicted to gain under 4 meV more in the first or 8 meV in the second, and that gain is counted. One that runs out of steps may have up to 50 meV left. The size correction (after Kumagai and Oba) uses a static permittivity of 10.5 to 11.2 by axis. Of two sites it is on the one that is lowest at a charge of −2, by 0.45 eV in PBEsol. Its other charges were started only there, and on another site its levels may differ.", "The remaining notes are on the crystal's structure and ground state.", "The gap in r²SCAN+rVV10 is typically 20 to 30% too narrow, by our tests."], "caution": "Some of these results are doubtful; see the notes after them.", "structure": {"cell": {"a": 9.981, "b": 10.312, "c": 7.269}, "sites": [["Sr", "4a", 0, 0, 0], ["Sr", "4b", 0.25, 0.1912, 0.4607], ["Sn", "4b", 0.25, 0.2773, 0.9725], ["S", "4b", 0.25, 0.0701, 0.8145], ["S", "4b", 0.25, 0.4396, 0.7378], ["S", "8c", 0.0546, 0.2742, 0.1646]], "relaxed_in": "r²SCAN+rVV10", "starting_structure": "a measured one from the Crystallography Open Database"}, "values": {"host_band_gap_eV": 3.61, "stable_charges": [3, 2, 0, -1, -2], "transition_levels": [{"charges": "+3/+2", "above_valence_band_eV": 0.58, "below_conduction_band_eV": 3.02}, {"charges": "+2/0", "above_valence_band_eV": 2.23, "below_conduction_band_eV": 1.37}, {"charges": "0/-1", "above_valence_band_eV": 2.53, "below_conduction_band_eV": 1.08}, {"charges": "-1/-2", "above_valence_band_eV": 3.13, "below_conduction_band_eV": 0.48}]}, "ground_state": {"method": "r²SCAN+rVV10", "program": "our DFT code", "energy_above_hull_meV_per_atom": 20, "magnetic_order": "none"}, "notes_on_the_results": {"notes": ["VASP then ran HSE06 on seven of the defect's structures and on the perfect cell, with the atoms held. Those are the states that were stable in r²SCAN or might become so, and the hybrid hasn't tested any other charge. The valence-band top is the perfect cell's highest level, moved by r²SCAN's step from its k-point to the true top, and the gap of 3.6 eV is HSE06's by our DFT code. These values leave out spin–orbit coupling, which narrows the ground state's gap by 0.02 eV.", "As the Fermi level rises through the gap, the defect's charge goes from +3 to +2, then 0, then −1, then −2. (+3/+2) lies 0.58 eV above the valence-band top and 3.02 eV below the conduction-band bottom. (+2/0) lies 2.23 eV above the valence-band top and 1.37 eV below the conduction-band bottom. It takes more than one electron at once (negative U), and there the charge +1 lies 0.21 eV higher. (0/−1) lies 2.53 eV above the valence-band top and 1.08 eV below the conduction-band bottom. (−1/−2) lies 3.13 eV above the valence-band top and 0.48 eV below the conduction-band bottom.", "Counting from the valence-band top, the study from r²SCAN+rVV10's energies, in the same gap, has (+3/+2) at 0.57 eV; (+2/0) at 2.16 eV; (0/−1) at 2.50 eV; (−1/−2) at 3.08 eV.", "At a charge of −2, it has 1 S at 2.55 Å, 1 Sn at 2.74 Å and 1 Sr at 3.33 Å, where S had 1 Sn at 2.40 Å and 4 Sr at 3.03 to 3.41 Å (of which 3 Sr are now 3.41 to 3.69 Å away), and lies 0.5 Å off the site, and one S atom has moved 1.3 Å towards the defect's site. At a charge of −1, with one unpaired electron and 67% of the atoms' spin on one Sn, it has 1 S at 2.50 Å, 1 Sn at 2.78 Å and 1 Sr at 3.34 Å, where S had 1 Sn at 2.40 Å and 4 Sr at 3.03 to 3.41 Å (of which 3 Sr are now 3.60 to 3.80 Å away), and lies 0.7 Å off the site, and one S atom has moved 1.3 Å towards the defect's site. At a charge of 0, it has 2 S at 2.47 to 3.00 Å, 1 Sn at 2.95 Å and 1 Sr at 3.43 Å, where S had 1 Sn at 2.40 Å and 4 Sr at 3.03 to 3.41 Å (of which 3 Sr are now 3.98 to 4.53 Å away), and lies 1.8 Å off the site, and one S atom has moved 1.2 Å towards the defect's site. At a charge of +2, it has 3 S at 2.60 to 2.74 Å and 1 Sr at 3.60 Å, where S had 1 Sn at 2.40 Å and 4 Sr at 3.03 to 3.41 Å (of which 3 Sr are now 3.91 to 5.28 Å away and 1 Sn is now 3.39 Å away), and lies 2.5 Å off the site, and one Sr atom has moved 0.8 Å away from the defect's site. At a charge of +3, with one unpaired electron and 40% of the atoms' spin on one Sn, it has 3 S at 2.54 to 2.70 Å, where S had 1 Sn at 2.40 Å and 4 Sr at 3.03 to 3.41 Å (of which 4 Sr are now 3.60 to 5.37 Å away and 1 Sn is now 3.60 Å away), and lies 2.6 Å off the site, and one Sr atom has moved 0.8 Å away from the defect's site.", "It didn't settle on every site, so a lower one may have been missed.", "At a charge of +2 and +3 it has moved so far that it is really an interstitial beside a vacancy. Only the nearest neighbours are listed, so longer bonds may be left out.", "In the study in r²SCAN, the last electron at a charge of −2 is bound hardly more deeply, if at all, than one that traps itself in the perfect crystal, which gains 0.57 eV with its self-interaction avoided. So it may belong or pass to the host, and that charge may not be stable. HSE06 often makes so wide a gap too narrow, by a few tenths of an eV or, in the widest, by over 2 eV, so levels may lie further from one edge or both than is given, and one just inside the true gap may be missed."], "on_the_method": {"known_error": "This sort of defect wasn't checked systematically, but donors' levels deeper than 0.1 eV were 0.3 eV from measured ones on average, and anion vacancies' 0.5 eV."}}, "run_times": {"this_property": ["Our DFT code, r²SCAN single point, 2 runs (14 atoms): 14 s (32 k-points) and 26 s (108 k-points) on 4 vCPUs (AMD EPYC).", "Our DFT code, r²SCAN single point with band energies (14 atoms, 32 k-points, bands at 55 k-points): 16 s on 16 vCPUs (AMD EPYC).", "Our DFT code, r²SCAN single point with band energies (14 atoms, 32 k-points, bands at 15 k-points): 21 s on 4 vCPUs (AMD EPYC).", "Our DFT code, HSE06 single point with band energies (14 atoms, 18 k-points, bands at 2 k-points): 54 s on 16 vCPUs (AMD EPYC).", "Our DFT code, r²SCAN single point with band energies (14 atoms, 63 k-points, bands at 4 k-points): 15 s on 4 vCPUs (AMD EPYC).", "Our DFT code, r²SCAN DFPT Γ-point phonons, permittivity and Born charges with their ground state (14 atoms, 32 k-points, further k-points of its own for the field's response): 35 s on 16 vCPUs (AMD EPYC).", "pydefect, finite-size charge corrections, 34 runs: 2 to 3 s each on 4 vCPUs, summing to 74 s.", "Its runs, timed or not, include those on the perfect crystal, and the semilocal search for the defect's structures."]}}